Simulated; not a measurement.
{"formula": "Ti2TeS6", "space_group": "C2/m", "property": "Bader charges", "method": {"name": "r²SCAN+rVV10, with Bader's analysis of the density", "program": "our DFT code", "known_error": "In our tests on over 100 crystals, our DFT code's and VASP's mean charges of an element differed by 0.01 e in the median, and by about 0.3 e at most, in perchlorates, where our DFT code's match a calculation with all the electrons."}, "notes": ["Sites are numbered by element in the order of the structure's list, and are given only where an element's atoms differ by 0.05 e or more.", "A Bader charge is not an oxidation state: in a salt it's usually smaller, and in an alloy it also counts how the atoms share the space.", "Our own script averages the atoms' charges, and gives any maximum of the density on a bond between two like atoms of a non-metal or metalloid to those atoms.", "The values leave out spin–orbit coupling."], "caution": "The crystal's structure or ground state is in some doubt; see the notes after the results.", "structure": {"cell": {"a": 15.708, "b": 3.529, "c": 7.232, "beta": 103.86}, "sites": [["Ti", "4i", 0.3272, 0, 0.6569], ["Te", "2a", 0, 0, 0], ["S", "4i", 0.1703, 0, 0.1054], ["S", "4i", 0.1707, 0, 0.576], ["S", "4i", 0.489, 0, 0.7302]], "relaxed_in": "r²SCAN+rVV10", "starting_structure": "a calculated one from the Alexandria database"}, "values": {"mean_charges_e": {"Ti": 1.86, "Te": 1.33, "S": -0.84}, "charges_of_unlike_sites_e": {"S1": -0.84, "S2": -0.96, "S3": -0.72}, "mean_basin_volumes_Å3": {"Ti": 8.9, "Te": 18.0, "S": 26.5}}, "ground_state": {"method": "r²SCAN+rVV10", "program": "our DFT code", "energy_above_hull_meV_per_atom": 64, "magnetic_order": "none"}, "notes_on_the_results": {"notes": ["The remaining notes are on the crystal's structure and ground state.", "In r²SCAN+rVV10, a gap as narrow as this crystal's is often half the real one, or less."]}, "run_times": {"this_property": ["Our DFT code, r²SCAN+rVV10 single point with Bader charges (9 atoms, 225 k-points): 8 s on 16 vCPUs (AMD EPYC)."]}}